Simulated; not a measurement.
{"formula": "LaCrTiO6", "space_group": "P-31c", "property": "band gap", "method": {"name": "HSE06, without phonons or spin–orbit coupling", "program": "dft", "known_error": "In our tests on 44 magnetic insulators of 3d metals, HSE06 missed the measured gap, mostly an edge of absorption, by 0.7 eV on average, and was usually too wide."}, "notes": ["The least direct gap is taken within one spin.", "HSE06's band edges were sought on its k-mesh, at points where the ground state's bands lie at or near their edges, and where its own levels pointed to a narrower gap. So a place that symmetry doesn't fix is usually taken from those bands, and is only rough.", "HSE06 can hold up moments and open a false gap in a compound that is really a metal, as many with one d electron or a mixed valence are.", "Coordinates of k are in the reciprocal axes of the conventional cell.", "The remaining notes are on the crystal's structure and ground state.", "r²SCAN+U can choose the wrong magnetic order, or give one to a crystal that really has none."], "structure": {"cell": {"a": 5.046, "c": 10.311}, "sites": [["La", "2b", 0, 0, 0], ["Cr", "2c", "1/3", "2/3", 0.25], ["Ti", "2d", "2/3", "1/3", 0.25], ["O", "12i", 0.0126, 0.3864, 0.1468]], "relaxed_in": "r²SCAN+U (U = 1 eV on Cr and 1.4 eV on Ti)", "starting_structure": "a calculated one from the Open Quantum Materials Database"}, "values": {"band_gap_eV": 1.97, "gap_type": "indirect, but nearly direct", "valence_top_at": "near k = (0.31, 0.31, 0.22)", "conduction_bottom_at": "near k = (0.67, −0.33, 0.37)", "least_direct_gap_eV": 2.0, "least_direct_gap_at": "near k = (0.32, 0.32, 0.42)", "sizes_of_the_largest_moments_within_atomic_spheres_μB": {"Cr": 0.94}}, "ground_state": {"method": "r²SCAN+U", "program": "dft", "energy_above_hull_meV_per_atom": 115, "band_gap_eV": 0.46, "magnetic_order": "ferromagnetic"}, "notes_on_the_results": {"notes": ["At their nearest, the two edges' k-points lie 0.26 Å⁻¹ apart.", "Both edges belong to the majority spin."]}, "run_times": {"this_property": ["HSE06 single point with band energies (18 atoms, 32 k-points, bands at 3 k-points, spin-polarised): 45 s on 16 vCPUs (AMD EPYC)."]}}